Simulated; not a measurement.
{"formula": "CeSiO4", "space_group": "I4_1/amd", "property": "point defect", "of": {"defect": "Ta on Ce's site"}, "method": {"name": "r²SCAN supercell at one k-point, searched from several starting structures in PBEsol, corrected for its size, and set against HSE06's band edges", "program": "VASP 6.6.1, with our DFT code for the band edges and the permittivity, and pydefect 0.10.1 for the correction"}, "notes": ["Charges from +1 to −1 were calculated, in a supercell of 72 atoms whose images lie 9.9 Å apart. There, at one mean-value k-point, away from Γ, VASP relaxed ten defect structures with PBEsol, and then, with r²SCAN, the best at each charge that the defect held. A relaxation stops, often at its first step in the second functional, once it is predicted to gain under 4 meV more in the first or 8 meV in the second, and that gain is counted. One that runs out of steps may have up to 50 meV left. The size correction (after Kumagai and Oba) uses a static permittivity of 16 to 22 by axis.", "Only the nearest neighbours are listed, so longer bonds may be left out.", "Spin–orbit coupling is left out, though it is strong in the 5d shell of Ta, so any level or spin that involves that shell is less sure.", "The remaining notes are on the crystal's structure and ground state.", "The gap in r²SCAN is typically 20 to 30% too narrow, by our tests."], "caution": "Some of these results are doubtful; see the notes after them.", "values": {"stable_charges": null, "transition_levels": null, "formation_energy_with_fermi_level_at_valence_band_top_eV": null, "formation_energy_with_fermi_level_in_mid_gap_eV": null}, "structure": {"origin_choice": 2, "cell": {"a": 6.996, "c": 6.234}, "sites": [["Ce", "4a", 0, 0.75, 0.125], ["Si", "4b", 0, 0.25, 0.375], ["O", "16h", 0, 0.0712, 0.2066]], "relaxed_in": "r²SCAN", "starting_structure": "a measured one from the Crystallography Open Database"}, "ground_state": {"method": "r²SCAN", "program": "our DFT code", "energy_above_hull_meV_per_atom": 22, "magnetic_order": "none"}, "notes_on_the_results": {"notes": ["The band edges are HSE06's, by our DFT code, 3.2 eV apart. Aligned by the mean electrostatic potential, HSE06's valence-band top lies 0.69 eV below r²SCAN's, and its conduction-band bottom 0.70 eV above r²SCAN's, whose gap is 1.80 eV with the supercell's settings. Unless it is said below, a deep level stays put while those edges move, so its depth changes by that edge's shift.", "The defect's levels aren't settled, since at a charge of 0 and −1 a run didn't finish or didn't settle.", "The study goes on without counting those runs of the defect, so none of the numbers below is settled. That leaves no calculated state at a charge of −1, though one there may be stable. It may lie far lower, so any formation energy below may be far too high, and any charge beyond those that were calculated is a guess. As the Fermi level rises through the gap, the defect's charge goes from +1 to 0. (+1/0) lies 2.47 eV above the valence-band top and 0.71 eV below the conduction-band bottom: its electron traps itself on a single Ce (one with 8 O neighbours). That comes from the closed shell's own orbital, counted from the band edge, which avoids the self-interaction that spreads such a carrier. This level moves with that edge, so HSE06's shift is no part of its depth.", "At a charge of +1, it has 8 O at 2.09 to 2.22 Å, where Ce had 8 O at 2.30 to 2.42 Å. At a charge of 0 the defect has the trapped electron. 97% of its orbital is on one Ce. The Ce's 8 bonds to O, of 2.30 to 2.44 Å, lengthen by 0.05 Å.", "Formation energy, not settled: −0.30 eV with the Fermi level in mid-gap (−1.89 eV at the valence-band top and 0.59 eV at the conduction-band bottom), under the conditions of growth that favour the defect most, with chemical potentials, counted from the elements at 0 K, of −5.06 eV for Ta and −6.44 eV for Ce, in equilibrium with solid CeO₂ from the Materials Project and solid CeTaO₄ from the Materials Project. Where the energy is below zero, the defect would form until it had moved the Fermi level. These energies put the crystal 22 meV per atom above its competing phases of other formulas, which is within the functional's error, so it is taken as level with them, which narrows the chemical potentials' range or fixes them.", "At a charge of 0 the defect can capture a hole from the valence-band top, which frees 2.47 eV. Its luminescence isn't settled, since its levels aren't, so these numbers are only for information. The atoms then move, by 1.1 amu^½ Å in mass-weighted distance, and give 0.51 eV to phonons, so the emission peaks at 1.96 eV. Of that relaxation, 0.25 eV is the correction for the cell's size, mostly for the ions' polarisation beyond it. The motion and its forces are only those within the cell. By the forces that set off that motion, the phonons' mean energy is 75 meV, and so the Huang–Rhys factor is 6.9. That makes the band 0.46 eV wide at half its height in the cold, and 0.49 eV at 300 K. The two states' parabolas cross 1.9 eV up, which is the classical barrier to capture without light. Any error in HSE06's gap passes into these energies.", "At a charge of 0 and −1 at least one starting structure didn't settle, or rearranged the whole cell, and is left out. Where Ta has a partly filled d or f shell, its levels are less sure, since r²SCAN misplaces such a shell. Much of the conduction-band bottom lies on Ce, whose 4f levels r²SCAN misplaces, so the defect's levels are less sure than usual. At a charge of −1 the extra electrons spread widely from each of the search's usual starting structures that settled in PBEsol, whose conduction band lies too low. A DX centre isn't ruled out."], "on_the_method": {"known_error": "Twenty donors' levels were 0.15 eV from measured ones on average, but the seven deeper than 0.1 eV were 0.4 off and the worst 1.4; formation energies were 0.5 eV off for Schottky and Frenkel pairs, nearly all in halides, and a like calculation of neutral oxygen vacancies was 0.8 eV off."}}, "run_times": {"this_property": ["Our DFT code, r²SCAN single point (12 atoms, 4×4×4 k-mesh): 7 s on 4 vCPUs (Intel Xeon 6975P-C).", "Our DFT code, HSE06 single point with band energies (12 atoms, 4×4×4 k-mesh, bands at 3 k-points): 31 s on 16 vCPUs (Intel Xeon).", "Our DFT code, r²SCAN single point with band energies (12 atoms, 5×5×5 k-mesh, bands at 4 k-points): 8 s on 4 vCPUs (Intel Xeon).", "Our DFT code, r²SCAN DFPT Γ-point phonons, permittivity and Born charges with their ground state (12 atoms, 5×5×5 k-mesh, 6×6×6 k-mesh for the field's response in a reduced basis, 12×12×12 k-mesh for the sum of the electric susceptibility): 4.5 min on 16 vCPUs (Intel Xeon).", "pydefect, finite-size charge corrections, 14 runs: 1 to 4 s each on 4 vCPUs (AMD EPYC), summing to 33 s.", "Its runs, timed or not, include those on the perfect crystal, and any on an element, but not those behind its hull of competing phases."]}}